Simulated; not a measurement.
{"formula": "Ni7ZnSb2As2", "space_group": "I4/mmm", "property": "optical response and colour of a metal", "method": {"name": "r²SCAN", "program": "dft", "known_error": "In our tests on 21 metals, its reflectance near 633 nm missed the measured one by 4 percentage points in the median, but by 19 to 28 in copper, TiN and AuAl₂, and in an earlier test by 38 in VN."}, "notes": ["The spectrum is that of independent particles, without local fields or spin–orbit coupling. The free electrons' damping isn't calculated, but taken as 0.1 eV. The transitions between bands are smeared by 0.1 eV, and their lifetimes, which would smooth peaks and dips, are left out.", "A reflectance is a flat surface's at normal incidence, and the colour is that of its mirror reflection in daylight. They and ε are means over polarisations. The film is free-standing and has that mean ε, and the sunlight is AM1.5G. The sphere is far smaller than the wavelength, and a value for a range is a mean over photon energy.", "The lowest plasmon is taken as the first energy at which ε₁ rises through zero with an ε₂ under 2, or under 5 if that zero is sharp. The strongest peak of energy loss can lie far higher. Over 8 eV ε₁ often grazes zero, so the plasmon can be many eV wide, and another zero could have counted. Its energy hasn't been tested against measurement."], "structure": {"cell": {"a": 3.591, "c": 28.158}, "sites": [["Ni", "2a", 0, 0, 0], ["Ni", "4e", 0, 0, 0.1955], ["Ni", "8g", 0, 0.5, 0.0621], ["Zn", "2b", 0, 0, 0.5], ["Sb", "4e", 0, 0, 0.2881], ["As", "4e", 0, 0, 0.113]], "relaxed_in": "r²SCAN", "starting_structure": "a calculated one from the Alexandria database"}, "values": {"unscreened_plasma_energy_of_free_electrons_eV": 3.98, "least_unscreened_plasma_energy_over_polarisations_eV": 2.57, "polarisation_of_plasmon_and_onset": "across c", "lowest_plasmon_eV": 16.95, "interband_onset_eV": null, "reflectance_percent": {"450 nm": 57, "550 nm": 61, "633 nm": 64, "650 nm": 66}, "permittivity_at_633_nm": {"ε1": -8.3, "ε2": 18}, "interband_ε2": {"0.5 eV": 110, "0.75 eV": 63, "1 eV": 56, "1.25 eV": 36, "1.5 eV": 30, "2 eV": 17, "3 eV": 12, "5 eV": 6.7}, "plasmonic_quality_−ε1/ε2_at_633_nm": 0.47, "colour_CIELAB": {"L*": 82, "a*": 0, "b*": 4, "C*": 4}, "sunlight_absorbed_by_an_opaque_piece_percent": 33, "daylight_through_a_10_nm_film_percent": 24, "width_of_hyperbolic_range_eV": 0.0, "absorption_of_a_small_sphere_in_water_um2_per_um3": {"400 to 700 nm": 17, "700 to 1350 nm": 3.5}, "mean_interband_ε2_from_800_to_2500_nm": 54}, "ground_state": {"method": "r²SCAN", "program": "dft", "energy_above_hull_meV_per_atom": 90, "magnetic_order": "none"}, "notes_on_the_results": {"notes": ["The free electrons' plasma energy is 3.98 eV (4.5 across c and 2.6 along c). The plasmon is given for light polarised across c, where the crystal conducts best. With the transitions between bands, the lowest plasmon lies at 16.95 eV, where that polarisation's ε₁ rises through zero and ε₂, with the free electrons' part, is 0.84.", "For light polarised across c, the ε₂ of the transitions between bands is already over 1 at 0.3 eV, the lowest energy that is looked at, so no onset is given. A clear window, in which it stays under 1 just above the plasmon, is looked for only where the plasmon lies under 5 eV.", "At 633 nm, by axis, ε is −12 + 15i across c and −1.1 + 22i along c. Depending on the polarisation, it reflects 68% across c and 56% along c, a contrast of 12 points.", "The absorption of a small sphere of it in water has no strong, clear peak between 0.5 and 5 eV, but rises to 79 μm² per μm³ by 5 eV. The sphere's plasmon needs ε₁ near −3.5 and a small ε₂.", "From 0.90 eV to 1.47 eV, ε₁ is negative for one polarisation and positive for another, and that is the widest of several such stretches. But to count as hyperbolic it has to be larger in size than ε₂ in both, and no such range is 0.05 eV wide. Within that stretch it comes nearest at 1.32 eV, where ε is −30 + 35i across c and 8.3 + 33i along c."]}, "run_times": {"this_property": ["r²SCAN single point with independent-particle optics (12 atoms, 324 k-points, 162-point k-mesh for the optics, 193 bands, k·p interpolation between the k-points): 5.1 min on 4 vCPUs (Intel Xeon)."]}}